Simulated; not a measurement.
{"formula": "CuSnAsSe3", "space_group": "P2_1/m", "property": "orbital make-up of the electronic states", "method": {"name": "r²SCAN, with Löwdin's projections of the states", "program": "our DFT code", "known_error": "In our tests on 61 crystals, our DFT code and VASP agreed within 0.05 eV on a centre and 1 point on a share nine times in ten, but another choice of orbitals often changes a share by 10 to 60% of itself, and typically moves a centre by 0.1 eV, or by 0.3 for an early metal's d and 0.7 for a metal's p."}, "notes": ["Our DFT code projects the states on free atoms' orbitals, made orthogonal by Löwdin's method, and our own script averages over energy, so counts and shares are approximate.", "A shell's centre is the mean energy of the middle 80% of its filled states, over all its element's atoms, and its marks are the means around their 10% and 90% points. Its count includes its share of the bonds, so a formally empty shell has one too.", "Energies are from the valence-band top, and states are counted down to −12 eV, or −17 for Sn 5s, Sn 5p, As 4s, As 4p and Se 4p. A shell may have gaps between its marks, so its centre is a mean and needn't be a level. Weight in a distant band can pull a mark far out, and the centre too.", "The shares of the highest filled and the lowest empty state are means over any states that are degenerate with them. Those within 0.3 eV can differ, since a flatter band nearby can outweigh that state.", "The rest of the states lies in shells that aren't named, such as most elements' outer s, or in no orbital, as between the atoms. Most metals' empty p shells aren't projected on, so their neighbours' counts and shares take in part of that weight.", "These states are calculated without spin–orbit coupling, which would split Se 4p and Sn 5p.", "The remaining notes are on the crystal's structure and ground state.", "r²SCAN puts Cu's and Ag's filled d levels too high, so such a compound's gap is typically 0.6 to 1.1 eV too narrow, and can close."], "structure": {"cell": {"a": 8.428, "b": 3.877, "c": 8.925, "beta": 100.17}, "sites": [["Cu", "2e", 0.0647, 0.25, 0.0863], ["Sn", "2e", 0.1861, 0.25, 0.7678], ["As", "2e", 0.6726, 0.25, 0.619], ["Se", "2e", 0.1211, 0.25, 0.3634], ["Se", "2e", 0.5842, 0.25, 0.3453], ["Se", "2e", 0.769, 0.25, 0.9921]], "relaxed_in": "r²SCAN", "starting_structure": "a calculated one from the Alexandria database"}, "values": {"filled_shells": {"Cu 3d": {"electrons_per_atom": 9.7, "centre_eV": -2.26, "lower_mark_eV": -3.7, "upper_mark_eV": -1.0}, "Sn 5s": {"electrons_per_atom": 1.9, "centre_eV": -6.05, "lower_mark_eV": -8.7, "upper_mark_eV": -1.2}, "Sn 5p": {"electrons_per_atom": 1.8, "centre_eV": null, "lower_mark_eV": null, "upper_mark_eV": -1.1}, "As 4s": {"electrons_per_atom": 1.9, "centre_eV": -10.7, "lower_mark_eV": -15.0, "upper_mark_eV": -2.7}, "As 4p": {"electrons_per_atom": 2.8, "centre_eV": null, "lower_mark_eV": null, "upper_mark_eV": -1.9}, "Se 4p": {"electrons_per_atom": 4.5, "centre_eV": -3.22, "lower_mark_eV": -6.3, "upper_mark_eV": -0.9}}, "shares_within_0.3_eV_of_the_valence_band_top_percent": {"Se 4p": 58, "Cu 3d": 20, "Sn 5s": 8, "Sn 5p": 4, "As 4p": 4, "As 4s": 3, "the rest": 3}, "shares_within_0.3_eV_of_the_conduction_band_bottom_percent": {"Sn 5p": 35, "As 4p": 31, "Se 4p": 18, "Cu 3d": 4, "Sn 5s": 1, "the rest": 11}, "shares_of_the_highest_filled_state_percent": {"Se 4p": 62, "Cu 3d": 17, "Sn 5s": 11, "As 4s": 4, "As 4p": 2, "Sn 5p": 1, "the rest": 2}, "shares_of_the_lowest_empty_state_percent": {"As 4p": 48, "Sn 5p": 15, "Se 4p": 15, "Cu 3d": 3, "Sn 5s": 1, "the rest": 17}}, "ground_state": {"method": "r²SCAN", "program": "our DFT code", "energy_above_hull_meV_per_atom": 125, "magnetic_order": "none"}, "notes_on_the_results": {"notes": ["Part of Sn 5p lies far down, among the s bands, which pull its lower mark down to −12.5 eV, and can pull its centre too, which comes out at −4.24 eV, so neither is given as a value.", "Part of As 4p lies far down, among the s bands, which pull its lower mark down to −11.0 eV, and can pull its centre too, which comes out at −4.61 eV, so neither is given as a value."]}, "run_times": {"this_property": ["Our DFT code, r²SCAN single point with density of states (12 atoms, 128 k-points, 686-point k-mesh for the density of states): 39 s on 16 vCPUs (AMD EPYC)."]}}